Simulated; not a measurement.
{"formula": "K2Cu(SO4)Cl2", "space_group": "Pnma", "property": "relaxed structure and formation energy", "method": {"name": "r²SCAN", "program": "dft", "known_error": "On oxides and halides in our tests, it missed measured formation enthalpies by 0.07 eV per atom and volumes by 1% on average. Its competing phases and elements may have used any of our builds. Put on one zero, their energies agreed within 0.13 meV per atom in nine of ten, but about one magnetic run in fifty ended in another state."}, "notes": ["A learned potential took the relaxation's first steps, and DFT finished it. No distortion of lower symmetry was looked for, except any that an order of spins or orbitals brings, so the crystal may be unstable against one.", "The hull is built from a list of measured and predicted phases of these elements, in the same method. Most of those were relaxed by a learned potential and then loosely by DFT, which in a few left the potential's cell as it was.", "In our tests the cohesive energies of 22 transition metals missed by 0.4 eV per atom on average, and a compound carries its elements' errors in proportion.", "A label such as K1 counts that element's sites, in the structure's order.", "Our list of phases has no other structure of this formula, so none was compared.", "r²SCAN can choose the wrong magnetic order, or give one to a crystal that really has none."], "caution": "Some of these results are doubtful; see the notes after them.", "structure": {"cell": {"a": 7.739, "b": 6.073, "c": 16.37}, "sites": [["K", "4c", 0.1173, 0.25, 0.2138], ["K", "4c", 0.1187, 0.25, 0.5949], ["Cu", "4c", 0.1199, 0.25, 0.9607], ["S", "4c", 0.1294, 0.25, 0.8017], ["Cl", "4c", 0.3389, 0.25, 0.0509], ["Cl", "4c", 0.3982, 0.25, 0.4521], ["O", "4c", 0.2758, 0.25, 0.8626], ["O", "4c", 0.4734, 0.25, 0.6425], ["O", "8d", 0.1325, 0.0516, 0.7511]], "relaxed_in": "r²SCAN", "before_relaxation": {"source": "a measured one from the Crystallography Open Database", "space_group": "Pnma", "cell": {"a": 7.732, "b": 6.078, "c": 16.292}, "sites": [["K", "4c", 0.1179, 0.25, 0.2192], ["K", "4c", 0.1193, 0.25, 0.595], ["Cu", "4c", 0.1212, 0.25, 0.9615], ["S", "4c", 0.1296, 0.25, 0.8024], ["Cl", "4c", 0.3402, 0.25, 0.0526], ["Cl", "4c", 0.3974, 0.25, 0.4515], ["O", "4c", 0.2758, 0.25, 0.8629], ["O", "4c", 0.4752, 0.25, 0.6413], ["O", "8d", 0.1324, 0.0519, 0.7518]]}}, "values": {"formation_energy_eV_per_atom": -1.683, "energy_above_hull_meV_per_atom": 0, "cohesive_energy_eV_per_atom": 3.93, "band_gap_eV": 1.46, "gap_is_direct": false, "least_direct_gap_eV": 1.48, "density_g_per_cm3": 2.66, "volume_Å3_per_atom": 19.24, "magnetic_order": "ferromagnetic", "kind_of_order_is_decided_in_this_method": false, "net_moment_μB_per_formula_unit": 1.0, "dimensions_of_bonding": 3, "is_polar": false, "nearest_neighbours_Å": {"S–O": 1.46, "Cu–O": 2.01, "Cu–Cl": 2.23, "K–O": 2.72}, "neighbours": {"K1": "6 O (2 at 2.72, 2 at 2.73 and 2 at 3.33 Å) and 2 Cl at 3.17 and 3.20 Å [2 more O at 3.98 Å]", "K2": "4 O (1 at 2.74, 2 at 2.83 and 1 at 2.85 Å) and 4 Cl (2 at 3.14, 1 at 3.18 and 1 at 3.22 Å)", "Cu": "2 O at 2.01 and 2.03 Å and 4 Cl (1 at 2.23, 1 at 2.25 and 2 at 3.04 Å) [CuO₂Cl₄ octahedron, uneven bonds, angles 71 to 99°]", "S": "4 O (2 at 1.46 and 2 at 1.51 Å)", "Cl1": "1 Cu at 2.25 Å and 4 K (2 at 3.14, 1 at 3.17 and 1 at 3.22 Å)", "Cl2": "3 Cu (1 at 2.23 and 2 at 3.04 Å) and 2 K at 3.18 and 3.20 Å", "O1": "1 S at 1.51 Å, 1 Cu at 2.01 Å (S–O–Cu 94°) and 1 K at 2.74 Å", "O2": "1 S at 1.51 Å, 1 Cu at 2.03 Å (S–O–Cu 93°) and 3 K (1 at 2.85 and 2 at 3.33 Å)", "O3": "1 S at 1.46 Å and 3 K (1 at 2.72, 1 at 2.73 and 1 at 2.83 Å)"}, "shortest_distances_of_other_pairs_Å": {"Cu–S": 2.6, "K–S": 3.39, "Cu–Cu": 3.78, "K–Cu": 3.97}, "lowest_mixture_of_other_formulas": [{"formula": "K2SO4", "space_group": "Pnma", "share_of_atoms": 0.35, "formation_energy_eV_per_atom": -2.047, "structure_is_from": "the Materials Project"}, {"formula": "KCuCl3", "space_group": "P2_1/c", "share_of_atoms": 0.333, "formation_energy_eV_per_atom": -1.368, "structure_is_from": "the Materials Project"}, {"formula": "K2Cu2(SO4)3", "space_group": "P2_12_12_1", "share_of_atoms": 0.317, "formation_energy_eV_per_atom": -1.546}], "energy_above_that_mixture_meV_per_atom": -21}, "measured": ["Measured at an unlisted temperature: a = 7.732 Å, b = 6.078 Å and c = 16.292 Å (Giacovazzo et al., Zeitschrift für Kristallographie 144, 226, 1976; COD 9008256). The relaxed volume is 0.5% larger. In the measured cell, the relaxed fractional coordinates put every atom within 0.09 Å of its measured place.", "The measured Néel temperature is 0.077 K, from the heat capacity, on a single crystal (Hälg et al., arXiv:1408.5749, 2014).", "Measured: density 2.67 g/cm³ (chlorothionite, synthetic, specific gravity).", "Measured: density 2.67 g/cm³ (chlorothionite, single crystal).", "Measured: volume 19.14 Å³/atom (diffraction)."], "notes_on_the_results": {"notes": ["Another state ties with parallel spins, which are shown by convention.", "The lowest orders that were compared lie within 1 meV per magnetic atom of each other, so in this method the crystal would order only below about 10 K, if at all, unless other pairs of spins couple more strongly.", "Through its 4 Cl and 2 O, Cu shares edges with 2 Cu and 1 S, and corners with 2 Cu (Cu–Cl–Cu 173°). Through its 4 O, S shares an edge with 1 Cu. That count leaves out K.", "The formation energy is relative to bcc K, fcc Cu, orthorhombic S₈, Cl₂ molecules and O₂ molecules.", "The relaxed crystal is itself among the listed phases, one from the Materials Project, and the Materials Project or the COD lists a sample in its space group.", "The magnetic order is undecided, since the lowest states are too close to rank with confidence.", "The gap depends on the order: in r²SCAN and on the same k-points, another state, with opposed spins and no net moment, has a gap that is 0.09 eV wider.", "The band gap is indirect, from a point near k = (0.45, 0.47, 0.25) to the zone-boundary point k = (0.5, 0, 0). Both edges of the gap belong to the minority spin. The least direct gap within one spin lies at a point near k = (0.5, 0.45, 0.21). Here k is in the reciprocal axes of the conventional cell.", "Without a U, the gap in r²SCAN of a compound with moments on an open d shell can be several times too narrow."]}, "run_times": {"relaxation_and_ground_state": ["The learned potential PET-MAD, first guess at the structure, which DFT may not use (40 atoms): 14 s on 4 vCPUs (AMD EPYC).", "r²SCAN single point, 16 runs (spin-polarised): from 13 s (40 atoms, 12 k-points, light settings) to 83 s (80 atoms, 32 k-points) on 16 vCPUs (AMD EPYC), summing to 8.6 min.", "r²SCAN single point (40 atoms, 12 k-points, light settings): 20 s on 4 vCPUs (AMD EPYC).", "r²SCAN relaxation (40 atoms, 12 k-points, spin-polarised, 6 steps): 35 s on 16 vCPUs (AMD EPYC).", "r²SCAN single point with band energies, 6 runs (40 atoms, 64 k-points, spin-polarised): from 44 s (bands at 8 k-points) to 91 s (bands at 46 k-points) on 16 vCPUs (AMD EPYC), summing to 7.3 min.", "Together these used 4.4 vCPU-hours."]}}